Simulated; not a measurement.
{"formula": "Mo5Ge3", "space_group": "P6_3/mcm", "property": "relaxed structure and ground state", "method": {"name": "MS2", "program": "VASP 6.6.1", "in_general": "The crystal is relaxed with density functional theory in VASP, a plane-wave PAW code, using MS2, a meta-GGA functional, with spin. DFT starts from a learned potential's guess (PET-MAD or PET-OMat) where that lies near the starting structure, and from the starting structure too where the guess goes far. A few collinear magnetic orders are tried wherever a moment survives, and the relaxation keeps the starting symmetry unless such an order lowers it. All this is at 0 K, for perfectly ordered crystals, without zero-point energy, spin–orbit coupling, a Hubbard U or long-range dispersion forces. VASP gives the energies, forces and stresses, and our own optimiser moves the atoms and the cell, with the stress corrected for the finite cutoff. In our tests, runs on one structure settled in states up to 0.17 eV per atom apart, and volumes were up to 8% too small."}, "notes": ["This is the lowest state found from seven collinear starts."], "structure": {"cell": {"a": 7.374, "c": 5.094}, "sites": [["Mo", "4d", "1/3", "2/3", 0], ["Mo", "6g", 0.2335, 0, 0.25], ["Ge", "6g", 0.6056, 0, 0.25]], "relaxed_in": "MS2", "starting_structure": "a calculated one from the Materials Project", "before_relaxation": {"space_group": "P6_3/mcm", "cell": {"a": 7.478, "c": 5.129}, "sites": [["Mo", "4d", "1/3", "2/3", 0], ["Mo", "6g", 0.2328, 0, 0.25], ["Ge", "6g", 0.6074, 0, 0.25]]}}, "values": {"volume_Å3_per_atom": 14.99, "density_g_per_cm3": 9.66, "formation_energy_eV_per_atom": -0.07, "band_gap_eV": 0.0, "magnetic_order": "none"}, "notes_on_the_results": {"notes": ["Relaxed Mo₅Ge₃: space group P6_3/mcm, 16 atoms in the primitive cell, 14.99 Å³ per atom, 9.66 g/cm³", "Neighbours: Mo1 has 8 Mo (2 at 2.55 and 6 at 3.16 Å) and 6 Ge at 2.60 Å. Mo2 has 5 Ge (2 at 2.53, 1 at 2.74 and 2 at 2.81 Å) and 10 Mo (2 at 2.98, 4 at 3.07 and 4 at 3.16 Å). Ge has 9 Mo at 2.53 to 2.81 Å and 2 Ge at 2.99 Å.", "Formation energy: −0.070 eV per atom, from bcc Mo (space group Im-3m) and Ge (space group Fd-3m).", "Magnetism: no moments.", "Band gap (MS2): none, so it is a metal. The density of states at the Fermi level, averaged over about 0.1 eV, is 0.84 per eV per atom."]}, "run_times": {"this_calculation": ["The learned potential PET-MAD, first guess at the structure, which DFT may not use (16 atoms): 16 s on 4 vCPUs (Intel Xeon).", "VASP, MS2 single point, 2 runs (16 atoms, light settings): 6.4 min (175 k-points) and 24 min (36 k-points, spin-polarised) on 4 vCPUs (Intel Xeon).", "VASP, MS2 single point, 8 runs (16 atoms): from 7.6 min (288 k-points) to 46 min (288 k-points, spin-polarised) on 16 vCPUs, summing to 2.1 h.", "The learned potential PET-OMat, finite-difference Hessian to precondition DFT's relaxation (16 atoms): 8 s on 4 vCPUs (Intel Xeon).", "VASP, MS2 relaxation (16 atoms, 96 k-points, 3 steps): 9.4 min on 16 vCPUs (Intel Xeon).", "VASP, MS2 single point with band energies (16 atoms, 216 k-points, bands at 72 k-points): 15 min on 16 vCPUs (Intel Xeon).", "Together these used 42 vCPU-hours."]}}